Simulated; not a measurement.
{"material": "SrMg2Pd", "space_group": "Cmcm (63)", "method": "Plane-wave PAW DFT in our DFT code, on a perfect, fully ordered crystal, which may really be disordered, or stable only at another pressure or temperature. The main method, r²SCAN, relaxed it at 0 K within its space group, and searched its primitive cell for a lower electronic or magnetic state. Its Fermi surface is in r²SCAN, PBEsol, LAK (the meta-GGA of Lebeda, Aschebrock and Kümmel), HSE06 and r²SCAN with spin–orbit coupling, all from that structure and any moments, with no further search. Spin–orbit coupling is left out unless it's named. The interpolated bands were cut into sheets at a row of energies, for a thermal mean at 295 K, and Chambers's formula was summed over the electrons' semiclassical orbits on them, without magnetic breakdown. Except in any section on phonons, the scattering isn't calculated. Every state is assumed to have either the same mean free path λ or the same relaxation time, whose size then cancels from the weak-field Hall coefficient. In r²SCAN, PBEsol, LAK, HSE06 and r²SCAN with spin–orbit coupling the sheets are the program's coarser ones, since the run with the usual ones failed. The Hall tensors for assumed scattering in r²SCAN, PBEsol, LAK, HSE06 and r²SCAN with spin–orbit coupling, at 295 K, and any bands' parts of them, come instead from further runs, in which our own code summed the weak-field limit of Chambers's formula over the sheets' triangles, with no orbits. Those sheets were cut at the usual accuracy, though in PBEsol and r²SCAN with spin–orbit coupling without the program's optional refinement.", "definitions": "The Hall tensor R is that of E = (R B) × J, and is negative for electrons. Its mean is a third of its trace. The Hall density is 1/|eR|, from that mean, and counts the carriers only for a single round pocket. ρλ is the resistivity times an equal path, and its mean is that of the mean conductivity. The Hall mobility is the size of the mean R over the mean resistivity, so in an anisotropic metal it mixes directions. It's left out where the anisotropy is extreme, or puts it above the mobility for every choice of axes. The ballistic conductance is per area of the named plane. x lies along a, y in the plane of a and b, and z at right angles to both.", "tests": "Our tests, as shares of a Hall tensor's largest component (or of 0.5e-10 m³/C, if that is more), for assumed scattering: in the main method, finer meshes and sheets moved about 4,000 metals' tensors at 0 K by a median 0.3%, about one in 100 by over 10%, and the worst by 56%. Our own sum over the triangles stands in for the orbits where the usual sheets failed, where ρλ differs over tenfold between directions, or where the tensors at 0 and 295 K lie very far apart. In PBEsol, VASP with BoltzTraP2 repeated 131 cells of up to 8 atoms within a median 2.5% for equal paths and 5% for equal times, though a tenth were over about 20% off, and the worst 73%. The finer settings moved the mean transverse magnetoresistance at 100 T nm by a median 0.3% of itself and up to 20%, where it's over 0.001%. HSE06's k-mesh is twice as coarse as the others', and neither it nor the phonons' meshes were tested.", "lab_check": "Our Hall coefficients missed their lab check, which was fixed beforehand for equal paths. In 15 nonmagnetic compounds at room temperature, two of them silicides and none an aluminide, the main method's differed from the measured ones by a median 59%, with one sign wrong, and 5 of 14 elements' signs were wrong too. For equal times the compounds' differed by 57%, with no sign wrong. With the phonons' own scattering they differed by 39%, with no sign wrong, in the 14 that gave a value. Most of the measurements are of films or were read off figures, and three doubtful ones were left out. Other studies of three of our worst misses, which we looked for only afterwards, differ from those used by up to tenfold and lie nearer to ours, so these figures may overstate our errors up to twofold.", "series": ["Crystals in Cmcm with 2 Pd, 2 Sr and 4 X in the primitive cell: Hall coefficients"], "doubts": ["Some of these results are doubtful; see the notes after them."], "with_the_phonons'_scattering": "Its phonons weren't calculated, so its stability is unchecked too.", "Hall_coefficient_at_295_K_for_assumed_scattering_1e-10_m3_C": {"r²SCAN": {"equal_mean_free_paths": {"field along a": -0.939, "field along b": -3.14, "field along c": 0.084, "mean": -1.33}, "equal_relaxation_times": {"field along a": -1.72, "field along b": 0.677, "field along c": 0.994, "mean": -0.015}}, "PBEsol": {"equal_mean_free_paths": {"field along a": -0.384, "field along b": -2.93, "field along c": 0.025, "mean": -1.1}, "equal_relaxation_times": {"field along a": -1.76, "field along b": 0.852, "field along c": 1.13, "mean": 0.074}}, "LAK": {"equal_mean_free_paths": {"field along a": -0.386, "field along b": -3.07, "field along c": 0.275, "mean": -1.06}, "equal_relaxation_times": {"field along a": -1.47, "field along b": 0.57, "field along c": 0.646, "mean": -0.083}}, "HSE06": {"equal_mean_free_paths": {"field along a": -1.33, "field along b": -3.44, "field along c": -0.105, "mean": -1.63}, "equal_relaxation_times": {"field along a": -1.8, "field along b": 0.153, "field along c": 0.703, "mean": -0.316}}, "r²SCAN with spin–orbit coupling": {"equal_mean_free_paths": {"field along a": -1.0, "field along b": -3.0, "field along c": 0.217, "mean": -1.26}, "equal_relaxation_times": {"field along a": -1.71, "field along b": 0.784, "field along c": 1.0, "mean": 0.028}}}, "its_mean_for_equal_paths": {"sign": "All 5 methods with a value have it negative, though they share that assumption.", "range_across_methods_1e-10_m3_C": 0.57, "as_percent_of_their_mean_size": 45.0, "equal_times_give_the_opposite_sign_in": ["PBEsol"]}, "from_that_mean": {"r²SCAN": {"sign": "as of electrons", "Hall_density_1e22_per_cm3": 4.69, "Hall_density_per_atom": 1.19, "Hall_mobility_for_each_nm_of_path_cm2_V_s": 0.846}, "LAK": {"sign": "as of electrons", "Hall_density_1e22_per_cm3": 5.89, "Hall_density_per_atom": 1.49, "Hall_mobility_for_each_nm_of_path_cm2_V_s": 0.686}, "HSE06": {"sign": "as of electrons", "Hall_density_1e22_per_cm3": 3.84, "Hall_density_per_atom": 0.973, "Hall_mobility_for_each_nm_of_path_cm2_V_s": 1.04}, "r²SCAN with spin–orbit coupling": {"sign": "as of electrons", "Hall_density_1e22_per_cm3": 4.94, "Hall_density_per_atom": 1.25, "Hall_mobility_for_each_nm_of_path_cm2_V_s": 0.793}}, "by_band_in_r²SCAN_for_equal_paths": {"about": "The bands near the Fermi level, upwards in energy, but for those with next to no part. Two that a screw axis sticks together on a face of the zone count as one.", "bands": [{"percent_of_the_conductivity": 46.7, "part_of_the_mean_Hall_coefficient_1e-10_m3_C": 2.8}, {"percent_of_the_conductivity": 53.2, "part_of_the_mean_Hall_coefficient_1e-10_m3_C": -4.08}, {"percent_of_the_conductivity": 0.1, "part_of_the_mean_Hall_coefficient_1e-10_m3_C": -0.052}]}, "magnetoresistance": {"about": "The rise of the resistivity in a field, in % and to no finer than 0.001, for equal paths. It depends only on the field times the path. A mean is over fields and currents along x, y and z. These values have no lab check.", "transverse_mean": {"r²SCAN": {"100 T nm": 3.4, "1000 T nm": 68.0}, "PBEsol": {"100 T nm": 3.6, "1000 T nm": 69.0}, "LAK": {"100 T nm": 3.3, "1000 T nm": 67.0}, "HSE06": {"100 T nm": 3.6, "1000 T nm": 71.0}, "r²SCAN with spin–orbit coupling": {"100 T nm": 3.4, "1000 T nm": 69.0}}, "longitudinal_mean": {"r²SCAN": {"100 T nm": 1.3, "1000 T nm": 19.0}, "PBEsol": {"100 T nm": 1.3, "1000 T nm": 20.0}, "LAK": {"100 T nm": 1.3, "1000 T nm": 18.0}, "HSE06": {"100 T nm": 1.3, "1000 T nm": 21.0}, "r²SCAN with spin–orbit coupling": {"100 T nm": 1.2, "1000 T nm": 18.0}}, "in_r²SCAN_at_100_T_nm": {"field along x": {"current along x": 1.1, "current along y": 5.2, "current along z": 1.5}, "field along y": {"current along x": 3.9, "current along y": 2.1, "current along z": 3.5}, "field along z": {"current along x": 2.5, "current along y": 4.0, "current along z": 0.6}}}, "Fermi_surface": {"r²SCAN": {"rho_lambda_1e-16_ohm_m2": {"along a": 15.1, "along b": 25.6, "along c": 11.7, "mean": 15.7}, "mean_speed_1e5_m_s": 6.49, "ballistic_conductance_1e15_S_m2": {"(001)": 0.566, "(100)": 0.451, "(010)": 0.302, "(110)": 0.46, "(101)": 0.509, "(011)": 0.512, "(111)": 0.501}}, "PBEsol": {"rho_lambda_1e-16_ohm_m2": {"along a": 16.0, "along b": 26.9, "along c": 12.1, "mean": 16.5}, "mean_speed_1e5_m_s": 6.21, "ballistic_conductance_1e15_S_m2": {"(001)": 0.542, "(100)": 0.426, "(010)": 0.29, "(110)": 0.435, "(101)": 0.486, "(011)": 0.489, "(111)": 0.477}}, "LAK": {"rho_lambda_1e-16_ohm_m2": {"along a": 14.5, "along b": 24.9, "along c": 11.8, "mean": 15.5}, "mean_speed_1e5_m_s": 6.53, "ballistic_conductance_1e15_S_m2": {"(001)": 0.565, "(100)": 0.467, "(010)": 0.306, "(110)": 0.475, "(101)": 0.521, "(011)": 0.515, "(111)": 0.513}}, "HSE06": {"rho_lambda_1e-16_ohm_m2": {"along a": 15.0, "along b": 25.6, "along c": 11.6, "mean": 15.6}, "mean_speed_1e5_m_s": 7.41, "ballistic_conductance_1e15_S_m2": {"(001)": 0.572, "(100)": 0.455, "(010)": 0.305, "(110)": 0.464, "(101)": 0.514, "(011)": 0.517, "(111)": 0.504}}, "r²SCAN with spin–orbit coupling": {"rho_lambda_1e-16_ohm_m2": {"along a": 15.3, "along b": 25.8, "along c": 11.9, "mean": 15.9}, "mean_speed_1e5_m_s": 6.45, "ballistic_conductance_1e15_S_m2": {"(001)": 0.555, "(100)": 0.444, "(010)": 0.299, "(110)": 0.454, "(101)": 0.503, "(011)": 0.504, "(111)": 0.495}}}, "at_0_K": {"Hall_coefficient_1e-10_m3_C": {"r²SCAN": {"equal_mean_free_paths": {"field along a": -1.97, "field along b": -3.75, "field along c": -0.167, "mean": -1.96}, "equal_relaxation_times": {"field along a": -1.95, "field along b": 0.543, "field along c": 0.936, "mean": -0.158}}}, "largest_change_of_a_component_with_finer_meshes_and_sheets_in_r²SCAN": {"equal_mean_free_paths": {"1e-10_m3_C": 0.024, "percent_of_the_largest_component": 0.7}, "equal_relaxation_times": {"1e-10_m3_C": 0.009, "percent_of_the_largest_component": 0.5}}}, "copper_calculated_likewise": {"Hall_coefficient_at_295_K_1e-10_m3_C": {"with_the_phonons'_scattering": {"r²SCAN": -0.399, "PBEsol": -0.389, "RPBE": -0.477}, "equal_mean_free_paths": {"r²SCAN": -0.357, "PBEsol": -0.358, "LAK": -0.35, "HSE06": -0.375}, "equal_relaxation_times": {"r²SCAN": -0.452, "PBEsol": -0.453, "LAK": -0.444, "HSE06": -0.472}}, "transverse_magnetoresistance_at_100_T_nm_percent": {"r²SCAN": 0.027, "PBEsol": 0.027, "LAK": 0.027, "HSE06": 0.028}}, "structure_in_r²SCAN": {"conventional_cell": {"lengths_A": [4.3779, 11.3024, 8.1978], "angles_deg": [90.0, 90.0, 90.0]}, "primitive_vectors_A": [[2.189, -5.6512, 0.0], [2.189, 5.6512, 0.0], [0.0, 0.0, 8.1978]], "fractional_sites": [["Sr", 0.9473, 0.0527, 0.25], ["Sr", 0.0527, 0.9473, 0.75], ["Mg", 0.6669, 0.3331, 0.0603], ["Mg", 0.3331, 0.6669, 0.5603], ["Mg", 0.6669, 0.3331, 0.4397], ["Mg", 0.3331, 0.6669, 0.9397], ["Pd", 0.2278, 0.7722, 0.25], ["Pd", 0.7722, 0.2278, 0.75]]}, "notes_on_the_results": {"doubts": ["In HSE06 the program warned of a possible lower state, with a gap or unpaired spins, though true metals can get that warning too. None was searched for.", "For a field along at least one axis, the Hall coefficient's sign depends on the scattering.", "In r²SCAN its bands' parts of the mean Hall coefficient for equal paths nearly cancel, so unequal scattering could change even its sign.", "In r²SCAN its ρλ differs 2.2-fold between directions, so a polycrystal's Hall coefficient can lie far from this mean."]}, "run_times": ["r²SCAN relaxation of the crystal, with a search for lower electronic states, in our DFT code (8 atoms): 213 s on 32 vCPUs (AMD EPYC).", "r²SCAN Fermi sheets at 295 K, with their orbits in a magnetic field, in our DFT code, in which at least one calculation stopped for want of memory: 86 s on 16 vCPUs (Intel Xeon).", "r²SCAN Fermi sheets at 295 K, with their orbits in a magnetic field, in our DFT code (8 atoms): 76 s on 16 vCPUs (AMD EPYC 9755).", "r²SCAN Fermi sheets at 0 K, with their orbits in a magnetic field, in our DFT code, 2 runs (8 atoms): 56 to 109 s each on 16 vCPUs (Intel Xeon).", "PBEsol Fermi sheets at 295 K, with their orbits in a magnetic field, in our DFT code, in which at least one calculation stopped for want of memory: 68 s on 16 vCPUs (Intel Xeon).", "PBEsol Fermi sheets at 295 K, with their orbits in a magnetic field, in our DFT code (8 atoms): 62 s on 16 vCPUs (Intel Xeon).", "LAK Fermi sheets at 295 K, with their orbits in a magnetic field, in our DFT code, in which at least one calculation stopped for want of memory: 85 s on 16 vCPUs (AMD EPYC 9755).", "LAK Fermi sheets at 295 K, with their orbits in a magnetic field, in our DFT code (8 atoms): 63 s on 16 vCPUs (Intel Xeon).", "HSE06 Fermi sheets at 295 K, with their orbits in a magnetic field, in our DFT code, in which at least one calculation stopped for want of memory: 98 s on 16 vCPUs (AMD EPYC).", "HSE06 Fermi sheets at 295 K, with their orbits in a magnetic field, in our DFT code (8 atoms): 103 s on 16 vCPUs (Intel Xeon).", "r²SCAN with spin–orbit coupling Fermi sheets at 295 K, with their orbits in a magnetic field, in our DFT code, in which at least one calculation stopped for want of memory: 355 s on 16 vCPUs (Intel Xeon).", "r²SCAN with spin–orbit coupling Fermi sheets at 295 K, with their orbits in a magnetic field, in our DFT code (8 atoms): 64 s on 16 vCPUs (AMD EPYC 9R45).", "r²SCAN Fermi sheets at 295 K, for the sum over their triangles, in our DFT code (8 atoms): 275 s on 16 vCPUs (Intel Xeon).", "PBEsol Fermi sheets at 295 K, for the sum over their triangles, in our DFT code (8 atoms): 50 s on 16 vCPUs (Intel Xeon).", "LAK Fermi sheets at 295 K, for the sum over their triangles, in our DFT code, 2 runs (8 atoms): 114 to 282 s each on 16 vCPUs (AMD EPYC, Intel Xeon).", "HSE06 Fermi sheets at 295 K, for the sum over their triangles, in our DFT code, 2 runs (8 atoms): 64 to 990 s each on 16 vCPUs (AMD EPYC, Intel Xeon).", "r²SCAN with spin–orbit coupling Fermi sheets at 295 K, for the sum over their triangles, in our DFT code (8 atoms): 277 s on 16 vCPUs (Intel Xeon)."]}